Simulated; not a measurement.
{"formula": "Sr(HSeO3)2", "space_group": "P-1", "property": "orbital make-up of the electronic states", "method": {"name": "r²SCAN+rVV10, with Löwdin's projections of the states", "program": "our DFT code", "known_error": "In our tests on 61 crystals, our DFT code and VASP agreed within 0.05 eV on a centre and 1 point on a share nine times in ten, but another choice of orbitals often changes a share by 10 to 60% of itself, and typically moves a centre by 0.1 eV, or by 0.3 for an early metal's d and 0.7 for a metal's p."}, "notes": ["Our DFT code projects the states on free atoms' orbitals, made orthogonal by Löwdin's method, and our own script averages over energy, so counts and shares are approximate.", "A shell's centre is the mean energy of the middle 80% of its filled states, over all its element's atoms, and its marks are the means around their 10% and 90% points. Its count includes its share of the bonds, so a formally empty shell has one too.", "Energies are from the valence-band top, and states are counted down to −12 eV. A shell may have gaps between its marks, so its centre is a mean and needn't be a level. Weight in a distant band can pull a mark far out, and the centre too.", "The shares of the highest filled and the lowest empty state are means over any states that are degenerate with them. Those within 0.3 eV can differ, since a flatter band nearby can outweigh that state.", "The rest of the states lies in shells that aren't named, such as most elements' outer s, or in no orbital, as between the atoms. Most metals' empty p shells aren't projected on, so their neighbours' counts and shares take in part of that weight.", "The empty d shell of Sr is projected on for the shares, and not for the counts.", "The d shell of Sr is wide enough to take in part of the neighbours' states, so its weight in the filled states can be too high.", "These states are calculated without spin–orbit coupling, which would split Se 4p.", "The remaining notes are on the crystal's structure and ground state.", "The gap in r²SCAN+rVV10 is typically 20 to 30% too narrow, by our tests."], "caution": "Some of these results are doubtful; see the notes after them.", "structure": {"cell": {"a": 5.866, "b": 7.249, "c": 7.609, "alpha": 96.45, "beta": 104.37, "gamma": 106.39}, "sites": [["Sr", "2i", 0.166, 0.2817, 0.4469], ["H", "2i", 0.2461, 0.0359, 0.9465], ["H", "2i", 0.4385, 0.0454, 0.6909], ["Se", "2i", 0.1494, 0.7583, 0.2256], ["Se", "2i", 0.4272, 0.7013, 0.8617], ["O", "2i", 0.0516, 0.5579, 0.311], ["O", "2i", 0.0624, 0.9169, 0.3476], ["O", "2i", 0.2591, 0.1329, 0.0545], ["O", "2i", 0.2811, 0.8588, 0.7821], ["O", "2i", 0.4726, 0.5853, 0.6798], ["O", "2i", 0.4794, 0.8291, 0.3431]], "relaxed_in": "r²SCAN+rVV10", "starting_structure": "a calculated one from the Materials Project"}, "values": {"filled_shells": {"H 1s": {"electrons_per_atom": 0.3, "centre_eV": -6.62, "lower_mark_eV": -10.2, "upper_mark_eV": -3.2}, "Se 4p": {"electrons_per_atom": 2.2, "centre_eV": -4.74, "lower_mark_eV": -7.3, "upper_mark_eV": -1.4}, "O 2p": {"electrons_per_atom": 4.9, "centre_eV": -2.61, "lower_mark_eV": -6.4, "upper_mark_eV": -0.7}}, "shares_within_0.3_eV_of_the_valence_band_top_percent": {"O 2p": 75, "Se 4p": 11, "Sr 4d": 2, "the rest": 12}, "shares_within_0.3_eV_of_the_conduction_band_bottom_percent": {"Se 4p": 50, "O 2p": 27, "Sr 4d": 4, "H 1s": 1, "the rest": 18}, "shares_of_the_highest_filled_state_percent": {"O 2p": 75, "Se 4p": 12, "Sr 4d": 1, "the rest": 13}, "shares_of_the_lowest_empty_state_percent": {"Se 4p": 49, "O 2p": 27, "Sr 4d": 4, "H 1s": 1, "the rest": 18}}, "ground_state": {"method": "r²SCAN+rVV10", "program": "our DFT code", "energy_above_hull_meV_per_atom": 0, "magnetic_order": "none"}, "notes_on_the_results": {"notes": ["What a shell has below the lowest energy that is counted, as in the 2s bands of N, O and F, is left out, so its count can be short. That limit may run through a band here, so the marks and centres of H 1s may depend on it."]}, "run_times": {"this_property": ["Our DFT code, r²SCAN+rVV10 single point with density of states, 2 runs (22 atoms, 80 k-points, 704-point k-mesh for the density of states): 41 to 53 s each on 16 vCPUs (AMD EPYC).", "Of these, the runs added for the analysis of the shells (methods run: r²SCAN+rVV10) used 14 vCPU-minutes.", "Of these, the runs added for the analysis of the band edges (methods run: r²SCAN+rVV10) used 11 vCPU-minutes.", "A calculation may also rest on runs that weren't added for it."]}}